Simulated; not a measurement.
{"formula": "Cs2Cu2HfSe4", "space_group": "C222", "property": "effective masses", "method": {"name": "r²SCAN+rVV10 without spin–orbit coupling or phonons, as the bare bands' conductivity masses, averaged over each edge's carriers at 300 K", "program": "The DFT code and BoltzTraP2 26.3.1", "known_error": "We have no test on bands as narrow as its holes', whose masses depend strongly on the functional, and whose real carriers often hop as small polarons, while in our tests the electrons' masses of 12 semiconductors were 8% off HSE06's."}, "notes": ["A carrier's mass is the harmonic mean over directions.", "The distance to the next band is the least at one k-point, among the states within 0.1 eV of the edge.", "Coordinates of k are in the reciprocal axes of the conventional cell.", "The remaining notes are on the crystal's structure and ground state.", "r²SCAN+rVV10 puts Cu's and Ag's filled d levels too high, so such a compound's gap is typically 0.6 to 1.1 eV too narrow, and can close."], "caution": "Some of these results are doubtful; see the notes after them.", "structure": {"cell": {"a": 5.9, "b": 14.4, "c": 5.904}, "sites": [["Cs", "4k", 0.25, 0.25, 0.2585], ["Cu", "2a", 0, 0, 0], ["Cu", "2c", 0.5, 0, 0.5], ["Hf", "2b", 0, 0.5, 0], ["Se", "8l", 0.2515, 0.4046, 0.7496]], "relaxed_in": "r²SCAN+rVV10", "starting_structure": "a calculated one, made by putting other elements into a structure from the Materials Project or the Crystallography Open Database and relaxing it with the learned potential PET-OMat"}, "values": {"electron_mass_mₑ": 0.55, "electron_masses_by_direction_mₑ": {"along a": 0.41, "along c": 0.53, "along b": 0.84}, "electron_density_of_states_mass_mₑ": 0.55, "effective_density_of_conduction_states_at_300_K_per_cm3": 1e+19, "conduction_bottom_at": "zone-boundary point k = (0, 1, 0)", "distance_to_the_next_conduction_band_eV": 0.54, "hole_mass_mₑ": 3.0, "hole_masses_by_direction_mₑ": {"along b": 1.6, "along a": 4.1, "along c": 8.1}, "hole_density_of_states_mass_mₑ": 5.7, "effective_density_of_valence_states_at_300_K_per_cm3": 3.4e+20, "valence_top_at": "near k = (0, 0, 0.2)", "distance_to_the_next_valence_band_eV": 0.02}, "ground_state": {"method": "r²SCAN+rVV10", "program": "dft", "energy_above_hull_meV_per_atom": 5, "magnetic_order": "none"}, "notes_on_the_results": {"notes": ["HSE06 puts the valence top at zone-boundary point k = (0, 0, 0.5), so the holes' masses may differ from these."]}, "run_times": {"this_property": ["r²SCAN+rVV10 single point with band energies (9 atoms, 36 k-points, bands at 42 k-points): 15 s on 4 vCPUs (AMD EPYC).", "r²SCAN+rVV10 single point with band energies, 5 runs (9 atoms, 36 k-points): from 12 s (bands at 265 k-points) to 38 s (bands at 320 k-points) on 16 vCPUs, summing to 1.7 min.", "BoltzTraP2, band interpolation and Boltzmann transport (9 atoms, 4 bands, 588 irreducible k-points): 13 s on 4 vCPUs (AMD EPYC).", "Together these used 29 vCPU-minutes."]}}